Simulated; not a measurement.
{"title": "Selective deposition: binding and first reactions of Ru(dmbd)(CO)₃ [tricarbonyl(2,3-dimethylbutadiene)ruthenium] on bare TiC(100)", "notation": "A star marks what is bound to the surface. dmbd is 2,3-dimethylbutadiene and CO is carbonyl.", "series": [{"series": "Selective deposition: Ru(dmbd)(CO)₃ [tricarbonyl(2,3-dimethylbutadiene)ruthenium] on each surface", "what_changes": "the surface"}, {"series": "Selective deposition: each precursor on bare TiC(100)", "what_changes": "the precursor"}], "method": {"slab": "The slab was cut from the bulk crystal, with 4 atomic layers. The lowest 2 are held at the bulk's places. For this record DFT relaxed all but the 52 held atoms of the slab's 104 (Ti₅₂C₅₂), in a periodic cell of 11.02 by 11.02 Å at 90° (1.21 nm²) that is 27.5 Å high.", "dft": "Plane-wave PAW DFT, with a cutoff of 540 eV (around which the plane waves fade out), a 3×3 mesh of k-points centred on Γ, Gaussian smearing of 0.2 eV and a dipole correction. Each gas is one molecule in a box, at the same cutoff. Structures were converged on r²SCAN+rVV10's own forces, to 0.03 eV/Å unless a doubt says otherwise, by our optimiser, in which a learned potential only chooses the next point. Each energy is then a single point with a search for lower electronic states, magnetic ones included. The values in optB88-vdW, rev-vdW-DF2 and RPBE are such single points on r²SCAN+rVV10's structures, and not those methods' own minima or saddles. RPBE has no dispersion term, so can put a state that dispersion binds, as it does a large adsorbed molecule, far too high.", "search_for_poses": "Poses of the whole molecule were proposed by the learned potential PET-MAD-S 1.6.0 and another learned potential, from 240 starts and by brief heating. DFT relaxed 7 of the lowest. The bound state is the lowest that stayed whole, of those and of the reactions' own starts, and a lower one may exist.", "search_for_reactions": "The sorts of reaction were chosen by rule, from the molecule's groups and the face's sites. Each was searched with the potential PET-MAD (PET-MAD-S 1.6, learned from r²SCAN without spin), with D3(BJ) added, from many docked starts at a few sites of each kind and from the lowest poses, by climbing from half-made bonds and by driving them. DFT followed the likeliest paths of the likeliest sorts, going by their tops and by how firmly their products are held. A product is its own path's, and a lower one may lie at another site. A saddle has a negative curvature in DFT, and was followed down on both sides. No barrier was searched for between the gas, the bound state and a path's own start. A lower path, or another reaction altogether, may exist.", "warnings": "The optimiser's points go through the program's interface for dynamics, which can warn of a trajectory's energy whenever the search jumps to an unrelated structure. A real change of electronic state at a given structure shows against its single point, and is then listed as a doubt.", "states": "All of these are r²SCAN+rVV10's, unless a key names another method. An atom's number is its place in the cell, and a bonded neighbour is any atom within about 1.3 times the sum of the covalent radii, which at a saddle can be a mere contact. Energies count from the surface before the step, with any arriving gas far away. An imaginary wavenumber is from DFT's curvature along a direction that the optimiser's model gave, so its size is a lower limit. Where a molecule has no bound empty level, its LUMO is a state of its box. The dipole is the whole cell's, and is positive where its positive end is on top. Lists of vibrations hold the other atoms still, and so can give a smaller imaginary one. Positions are those of the molecule and the atoms that hold it, with the vacuum along +z."}, "known_errors": ["This method's transition states missed our check against measurements: r²SCAN+rVV10 put 18 of 19, mostly of small molecules on silicon and metals, lower against the gas than experiments do, and was off by 0.38 eV on average (76% of their mean size, or 3.7 decades in a rate at 250 °C), and rev-vdW-DF2 by 0.30 eV (59%). A second check judged r²SCAN+rVV10's mean errors by pass marks that we fixed beforehand. Its measurements are mostly of small molecules, and its desorptions mostly of weakly bound ones, near 200 K. The 55 free-energy barriers to desorption from metals were 22% off, mostly too high, which passes, but is no better than guessing one value for all (rev-vdW-DF2 was 30% off, mostly too low, and misses). Without Au and Ag r²SCAN+rVV10's error is 32%, which would miss. The 31 on bare oxides and graphite were 18% off, which passes (rev-vdW-DF2 was 29% off, and misses). The 20 prefactors of desorption were 1.5 decades off, mostly too high, which only just passes, but is no better than guessing one value for all. The 16 free-energy barriers to a first reaction on metals were 26% off, mostly too low, which misses (rev-vdW-DF2 was 26% off, mostly too low, and misses). The 14 free-energy barriers to a layer's decomposition on metals were 51% off, mostly too high, which misses, and is no better than guessing one value for all (rev-vdW-DF2 was 50% off, and misses). The worst was four times too high, in a perfect layer that left its fragments no free site, and 3 more layers gave no value. The 10 chances that a precursor reacts at a collision were 4.2 decades off, too high in 8, which misses, and is no better than guessing one value for all (rev-vdW-DF2 was 4.0 decades off, too high in 8, and misses). About half of those references are our estimates from the dose that saturates a face, whereas the calculation is for its best site. The 12 chances that H₂ or CH₄ reacts at a collision with a metal were 1.6 decades off, too high in 12, which passes (rev-vdW-DF2 was 1.0 decades off, too high in 10, and passes). The 43 full layers' densities were 27% off, which misses. On metals the outcome was right for 42 of 43 molecules that react on heating, and 18 of 27 that leave whole, which misses. Another 5 of its slowest cases hadn't ended. No rate was checked for a precursor of Mo, Ru or Hf, on a native oxide, or for any precursor on a layer.", "In r²SCAN+rVV10, 39 bound states moved by 0.02 eV on average (1% of the binding), and by 0.2 eV at most. The tops of 34 fastest reactions moved by 0.11 eV (11% of the barrier): four were lower by 0.1 to 0.5 eV, and three were higher, the worst by 0.8 and 1.2 eV. Once a slower reaction's top fell by 0.5 eV, which made it the fastest. Both searches share their potentials and their rules for sites, so they can miss the same path.", "Outside the rates, energies are electronic ones, extrapolated to no smearing, with no zero-point, thermal or entropy terms and no spin–orbit coupling. They hold for this slab and coverage, and the slab's size wasn't varied for this case.", "The face is one ideal slab, without steps, defects or impurities other than any that its description names, and it carries one such molecule in each cell.", "These are calculated steps on ideal slabs, and no forecast of whether or where a film grows, even where the methods agree. A rule that we built on such steps called 22 of 50 published cases of selective deposition rightly (44%), where always saying “no selectivity” gets 25."], "binding": {"value": {"quantity": "adsorption energy, which is negative where it binds. With its sign turned it's the barrier to desorption, if none lies in the way of adsorption", "eV": {"r²SCAN+rVV10": -2.12, "optB88-vdW": -1.82, "rev-vdW-DF2": -1.79, "RPBE": 0.55}, "agreement": "The slab's 3 methods with dispersion agree on the sign, and span 0.33 eV, or 16% of r²SCAN+rVV10's value. RPBE, without dispersion, has the opposite sign to r²SCAN+rVV10."}, "relaxed_poses_above_the_lowest_in_r²SCAN+rVV10_eV": "0.00 (it reacted), 0.16, 0.22, 0.22, 1.04, 1.27, 1.34. These are the relaxations' own energies, before any search for a lower magnetic state.", "held_by": "2 bonds between its C and the face's C, 2 bonds between its O and the face's Ti, 3 bonds between its C and the face's Ti and 1 bond between its Ru and the face's C", "shortest_distances_Å": {"its C to the face's C": 1.41, "its O to the face's Ti": 2.11, "its C to the face's Ti": 2.31}, "its_most_stretched_bond": "C–O, by 12%", "states": {"the surface alone": {"bonded_neighbours_Å": {"C92": "Ti79 2.16, Ti84 2.16, Ti83 2.16, Ti80 2.16, Ti58 2.20", "C96": "Ti87 2.16, Ti83 2.16, Ti84 2.16, Ti88 2.16, Ti62 2.20"}, "bader_charges_e": {"C92": -1.74, "C96": -1.74}, "work_function_eV": 4.5, "dipole_e_Å": -0.26}, "the free molecule": {"bonded_neighbours_Å": {"Ru105": "C124 1.91, C122 1.91, C126 1.91, C111 2.20, C106 2.20, C109 2.21, C107 2.21", "C122": "O123 1.15, Ru105 1.91", "C124": "O125 1.15, Ru105 1.91"}, "bader_charges_e": {"Ru105": 0.87, "C122": 0.99, "C124": 0.99}, "homo_lumo_gap_eV": {"r²SCAN+rVV10": 4.22}}, "the bound molecule": {"bonded_neighbours_Å": {"C92": "C122 1.41, Ti83 2.28, Ti79 2.30, Ti84 2.35, Ti80 2.36, Ru105 2.38", "C96": "C124 1.43, Ti62 2.17, Ti88 2.18, Ti87 2.21, Ti84 2.27, Ti83 2.33", "Ru105": "8 C at 1.89 to 2.38", "C122": "O123 1.24, C92 1.41, Ru105 2.03, Ti80 2.31", "C124": "O125 1.28, C96 1.43, Ru105 2.10, Ti87 2.40, Ti83 2.56"}, "bader_charges_e": {"C92": -1.13, "C96": -1.28, "Ru105": 0.74, "C122": 0.63, "C124": 0.5, "sum over the atoms from the gas": -1.0}, "work_function_eV": 4.08, "dipole_e_Å": 0.02}}, "vibrations": {"method": "r²SCAN+rVV10, harmonic, with imaginary wavenumbers written as negative", "moving_atoms": "C11H10O3Ru", "zero_point_energy_less_the_reactants_eV": 0.07, "wavenumbers_per_cm": [3191, 3190, 3122, 3116, 3108, 3100, 3088, 3058, 3015, 3003, 1988, 1583, 1514, 1501, 1493, 1487, 1469, 1467, 1435, 1403, 1396, 1351, 1321, 1281, 1207, 1074, 1049, 1039, 1021, 1007, 1004, 1002, 978, 914, 912, 833, 789, 729, 718, 677, 613, 586, 576, 539, 529, 513, 503, 491, 481, 466, 462, 455, 440, 427, 396, 384, 355, 337, 326, 283, 270, 220, 209, 182, 176, 166, 153, 144, 127, 112, 110, 74, 60, 57, 42]}, "positions_Å": "Ti62 2.95 7.20 10.35; Ti79 -1.78 8.46 12.40; Ti80 -0.04 11.14 12.49; Ti83 0.76 6.68 12.46; Ti84 2.63 9.41 12.45; Ti87 3.43 5.01 12.52; Ti88 5.16 7.63 12.38; C92 0.40 8.87 12.97; C96 3.03 7.19 12.52; Ru105 1.58 8.19 14.92; C106 2.24 7.57 16.87; C107 0.94 8.19 17.01; C108 0.72 9.41 17.85; C109 -0.10 7.57 16.25; C110 -1.50 8.11 16.21; C111 0.26 6.45 15.44; H112 3.07 8.09 17.33; H113 2.35 6.49 16.86; H114 1.66 9.90 18.06; H115 0.05 10.13 17.37; H116 0.27 9.12 18.81; H117 -2.01 7.79 15.30; H118 -1.55 9.19 16.29; H119 -2.07 7.69 17.05; H120 -0.52 6.07 14.79; H121 0.96 5.70 15.78; C122 0.32 9.59 14.17; O123 -0.10 10.68 14.59; C124 2.86 6.88 13.91; O125 3.38 5.84 14.45; C126 2.84 9.57 15.21; O127 3.56 10.34 15.68"}, "reactions": [{"sort": "scission of its Ru–CO bond", "equation": "Ru(dmbd)(CO)₃ → Ru(dmbd)(CO)₂* + CO*", "reacting_bonds": {"where_the_path's_search_began": "with the molecule's Ru brought to a C atom bonded to five Ti, and its C to a C atom bonded to five Ti", "bonds_to_break": ["Ru105–C122"], "pairs_that_the_search_drew_together": ["Ru105–C97", "C122–C98"]}, "outcome": "One saddle was found on the path.", "values": [{"quantity": "barrier, from the bound molecule to the highest saddle", "eV": {"r²SCAN+rVV10": 1.12, "optB88-vdW": 0.92, "rev-vdW-DF2": 0.99, "RPBE": 0.88}, "agreement": "The slab's 3 methods with dispersion span 0.20 eV, or 18% of r²SCAN+rVV10's value."}, {"quantity": "energy of the highest saddle, from the reactants apart", "eV": {"r²SCAN+rVV10": -1.0, "optB88-vdW": -0.9, "rev-vdW-DF2": -0.8, "RPBE": 1.43}, "agreement": "The slab's 3 methods with dispersion agree on the sign, and span 0.20 eV, or 20% of r²SCAN+rVV10's value. RPBE, without dispersion, has the opposite sign to r²SCAN+rVV10."}, {"quantity": "reaction energy with all the products on the surface, from the reactants apart", "eV": {"r²SCAN+rVV10": -2.2, "optB88-vdW": -2.04, "rev-vdW-DF2": -1.92, "RPBE": 0.26}, "agreement": "The slab's 3 methods with dispersion agree on the sign, and span 0.28 eV, or 13% of r²SCAN+rVV10's value. RPBE, without dispersion, has the opposite sign to r²SCAN+rVV10."}], "states": [{"state": "the path's start", "is": "a minimum", "energy_eV": -2.04, "lengths_Å": {"Ru105–C122": 2.11, "Ru105–C97": 2.35, "C122–C98": 1.43}, "bonded_neighbours_Å": {"C97": "C126 1.42, Ti85 2.28, Ti84 2.29, Ti89 2.33, Ti88 2.35, Ti63 2.67, Ru105 2.35", "C98": "C122 1.43, Ti81 2.18, Ti55 2.20, Ti90 2.23, Ti89 2.26, Ti85 2.33", "Ru105": "8 C at 1.90 to 2.35", "C122": "O123 1.29, C98 1.43, Ru105 2.11, Ti90 2.36, Ti85 2.48"}, "bader_charges_e": {"C97": -1.15, "C98": -1.27, "Ru105": 0.74, "C122": 0.47, "sum over the atoms from the gas": -0.99}, "work_function_eV": 4.02, "dipole_e_Å": 0.06, "other_bonds_since_the_reactants": "Ti85–C122, Ti88–C126, Ti88–O127, Ti90–C122, Ti90–O123 and C97–C126 formed, and Ti63–C97 parted"}, {"state": "the saddle", "is": "a saddle", "energy_eV": -1.0, "lengths_Å": {"Ru105–C122": 2.56, "Ru105–C97": 2.34, "C122–C98": 1.37}, "imaginary_wavenumber_per_cm": 50, "bonded_neighbours_Å": {"C97": "Ti89 2.18, Ti85 2.18, Ti84 2.22, Ti88 2.23, Ti63 2.33, Ru105 2.34", "C98": "C122 1.37, Ti81 2.22, Ti89 2.22, Ti55 2.25, Ti90 2.27, Ti85 2.30", "Ru105": "C124 1.90, C126 1.93, C111 2.21, C109 2.25, C106 2.30, C97 2.34, C107 2.36", "C122": "O123 1.25, C98 1.37, Ti90 2.40, Ti85 2.41"}, "bader_charges_e": {"C97": -1.67, "C98": -1.1, "Ru105": 0.74, "C122": 0.51, "sum over the atoms from the gas": -0.48}, "work_function_eV": 3.52, "dipole_e_Å": 0.39, "other_bonds_since_the_reactants": "Ti85–C122, Ti90–C122 and Ti90–O123 formed"}, {"state": "the path's end", "is": "a minimum", "energy_eV": -2.2, "lengths_Å": {"Ru105–C122": 3.61, "Ru105–C97": 2.22, "C122–C98": 1.31}, "bonded_neighbours_Å": {"C97": "Ti88 2.17, Ti89 2.19, Ti84 2.20, Ti85 2.20, Ti63 2.20, Ru105 2.22", "C98": "C122 1.31, Ti89 2.27, Ti90 2.28, Ti85 2.28, Ti81 2.29, Ti55 2.40", "Ru105": "C124 1.91, C126 1.94, C111 2.20, C97 2.22, C106 2.22, C109 2.25, C107 2.28", "C122": "O123 1.18, C98 1.31, Ti81 2.56, Ti90 2.61"}, "bader_charges_e": {"C97": -1.72, "C98": -0.71, "Ru105": 0.71, "C122": 0.51, "sum over the atoms from the gas": -0.86}, "work_function_eV": 4.03, "dipole_e_Å": 0.05, "other_bonds_since_the_reactants": "Ti81–C122, Ti84–C126, Ti85–C124 and Ti90–C122 formed"}], "vibrations_at_its_top": {"method": "r²SCAN+rVV10, harmonic, with imaginary wavenumbers written as negative", "moving_atoms": "C11H10O3Ru", "zero_point_energy_less_the_reactants_eV": 0.01, "wavenumbers_per_cm": [3199, 3189, 3163, 3131, 3114, 3108, 3098, 3053, 3018, 2996, 2024, 1981, 1538, 1516, 1507, 1505, 1488, 1482, 1458, 1422, 1397, 1390, 1362, 1299, 1208, 1106, 1046, 1034, 1020, 1013, 1002, 996, 926, 913, 868, 765, 731, 608, 595, 545, 540, 527, 521, 509, 499, 479, 467, 460, 449, 446, 439, 424, 413, 386, 361, 346, 322, 285, 276, 231, 222, 199, 186, 171, 153, 147, 134, 107, 100, 95, 81, 52, 50, 27, -49]}, "positions_Å": {"the saddle": "Ti55 6.35 12.29 10.30; Ti63 4.66 9.75 10.30; Ti81 8.55 12.72 12.38; Ti84 2.51 9.31 12.40; Ti85 4.12 11.87 12.40; Ti88 5.09 7.60 12.40; Ti89 6.82 10.09 12.42; Ti90 5.92 14.49 12.48; C97 4.67 9.77 12.63; C98 6.39 12.27 12.55; Ru105 4.83 10.45 14.87; C106 6.82 9.46 15.47; C107 6.86 10.76 16.02; C108 8.06 11.63 15.84; C109 5.74 11.19 16.79; C110 5.63 12.56 17.39; C111 4.75 10.21 17.06; H112 7.62 9.19 14.79; H113 6.43 8.61 16.02; H114 8.63 11.33 14.95; H115 7.83 12.69 15.79; H116 8.72 11.47 16.70; H117 5.99 13.34 16.73; H118 6.21 12.58 18.32; H119 4.59 12.78 17.65; H120 3.84 10.53 17.55; H121 5.04 9.19 17.29; C122 5.95 12.51 13.84; O123 5.98 13.52 14.56; C124 3.41 11.70 15.04; O125 2.63 12.40 15.52; C126 3.75 8.89 15.19; O127 3.08 8.07 15.63", "the path's end": "Ti55 6.35 12.28 10.28; Ti63 4.65 9.74 10.35; Ti81 8.58 12.74 12.38; Ti84 2.50 9.30 12.43; Ti85 4.12 11.86 12.46; Ti88 5.07 7.60 12.45; Ti89 6.82 10.08 12.42; Ti90 5.91 14.51 12.39; C97 4.66 9.73 12.55; C98 6.35 12.29 12.68; Ru105 4.37 9.76 14.75; C106 5.30 7.81 15.24; C107 6.14 8.83 15.82; C108 7.64 8.85 15.68; C109 5.49 9.74 16.70; C110 6.22 10.85 17.39; C111 4.11 9.52 16.92; H112 5.84 7.13 14.57; H113 4.58 7.28 15.85; H114 7.96 8.13 14.93; H115 8.03 9.83 15.42; H116 8.08 8.57 16.64; H117 7.10 11.19 16.86; H118 6.54 10.48 18.37; H119 5.56 11.70 17.56; H120 3.56 10.29 17.45; H121 3.73 8.52 17.08; C122 6.57 12.51 13.95; O123 6.79 12.75 15.08; C124 3.92 11.58 15.10; O125 3.63 12.53 15.69; C126 2.53 9.16 14.89; O127 1.64 8.80 15.53"}}, {"sort": "scission of one of its C–H bonds", "equation": "Ru(dmbd)(CO)₃ → C₉H₉O₃Ru* + H*, by C–H scission", "reacting_bonds": {"where_the_path's_search_began": "at a C bonded to one C and three H, with the molecule's H brought to a Ti atom bonded to five C and eight Ti, and its C to a Ti atom bonded to five C and eight Ti", "bonds_to_break": ["C110–H117"], "pairs_that_the_search_drew_together": ["H117–Ti82", "C110–Ti83"]}, "outcome": "One saddle was found on the path. The product has a lower form, which a learned potential found and DFT relaxed, and the way to it wasn't calculated. The reaction energy is that form's.", "values": [{"quantity": "barrier, from the bound molecule to the highest saddle", "eV": {"r²SCAN+rVV10": 1.45, "optB88-vdW": 1.44, "rev-vdW-DF2": 1.42, "RPBE": 1.69}, "agreement": "The slab's 3 methods with dispersion span 0.03 eV, or 2% of r²SCAN+rVV10's value."}, {"quantity": "energy of the highest saddle, from the reactants apart", "eV": {"r²SCAN+rVV10": -0.67, "optB88-vdW": -0.38, "rev-vdW-DF2": -0.37, "RPBE": 2.25}, "agreement": "The slab's 3 methods with dispersion agree on the sign, and span 0.30 eV, or 45% of r²SCAN+rVV10's value. RPBE, without dispersion, has the opposite sign to r²SCAN+rVV10."}, {"quantity": "reaction energy with all the products on the surface, from the reactants apart", "eV": {"r²SCAN+rVV10": -1.21, "optB88-vdW": -0.92, "rev-vdW-DF2": -0.84, "RPBE": 1.58}, "agreement": "The slab's 3 methods with dispersion agree on the sign, and span 0.37 eV, or 31% of r²SCAN+rVV10's value. RPBE, without dispersion, has the opposite sign to r²SCAN+rVV10."}], "states": [{"state": "the saddle", "is": "a saddle", "energy_eV": -0.67, "lengths_Å": {"C110–H117": 1.56, "H117–Ti82": 3.1, "C110–Ti83": 3.84}, "imaginary_wavenumber_per_cm": 1100, "bonded_neighbours_Å": {"Ti82": "C69 2.06, C94 2.13, C103 2.15, C95 2.16, C104 2.17", "Ti83": "C70 2.07, C95 2.11, C104 2.12, C92 2.25, C96 2.26, C124 2.48", "C110": "H118 1.09, H119 1.09, C109 1.45", "H117": "C104 1.33, Ti79 2.00"}, "bader_charges_e": {"Ti82": 1.77, "Ti83": 1.76, "C110": -0.23, "H117": 0.16, "sum over the atoms from the gas": -1.13}, "work_function_eV": 3.97, "dipole_e_Å": 0.1, "other_bonds_since_the_reactants": "Ti79–H117, Ti80–C122, Ti80–O123, Ti83–C124, Ti84–C122, Ti87–C124, Ti87–O125, C92–C122 and 2 more formed"}, {"state": "the settled product", "bonded_neighbours_Å": {"Ti82": "C69 2.05, C94 2.10, C103 2.15, C95 2.19, C104 2.20", "Ti83": "C70 2.09, C95 2.10, C104 2.17, C96 2.18, C92 2.26", "C110": "H118 1.08, H119 1.08, C109 1.35", "H117": "C104 1.12"}, "bader_charges_e": {"Ti82": 1.78, "Ti83": 1.81, "C110": -0.1, "H117": 0.04}, "work_function_eV": 4.23, "dipole_e_Å": -0.08}]}], "other_sorts_that_were_searched": [{"sort": "scission of its Ru–dmbd bond", "equation": "Ru(dmbd)(CO)₃ → Ru(CO)₃* + dmbd*", "outcome": "In DFT its product fell back, with no barrier."}], "rates": {"about": "Rates are by transition-state theory, from each named method's energies on r²SCAN+rVV10's structures, with a value for each temperature. The spread is the range of the methods' logarithms. rev-vdW-DF2 and optB88-vdW are close kin, so their agreement shows little. Gases are ideal, with their translation, rigid rotation, symmetry number and spin. Calculated vibrations are r²SCAN+rVV10's harmonic ones, of the whole molecule and of the surface's light atoms that it engages. A small imaginary one counts as real, and any under 50 cm⁻¹ is raised to that. Estimated vibrations come from a rule of ours, which turns a gas's rigid motions into soft vibrations and is fitted to calculated ones, so their prefactors are only typical ones. On 919 calculated states, most of them outside that fit, it misses the free energy's thermal part by 12% on average (about 13-fold in a rate at 280 °C), and by far more with bulky ligands, so it's shifted to match a like calculated state where there is one. Every site is taken to cover 0.2 nm², to match the calculated one, to ignore its neighbours and to trap each molecule that strikes it while it's empty. Desorption follows from that by detailed balance. “At once” marks a constant over kT/h, about 10¹³ s⁻¹, where this theory fails and no spread is given. A reaction's rate is how fast an unreacted site is converted for good, if that were its only reaction. A product can fall back until its by-product leaves, or until a further step uses it up, which is assumed to take a second. Only the time that a site spends unreacted is counted, so a rate can exceed that step's. The rate includes the wait for a molecule, so it can't exceed the collisions, and methods that all reach that limit may still differ on the barrier. Tunnelling, other conformers and a weakly bound molecule's free gliding are left out, so the spread isn't the whole error. These are single steps on an ideal face, and not rates of growth.", "celsius": [150, 250, 350, 450], "gas_pressure_Pa": 10, "log10_collisions_with_a_site_per_second": [4.2, 4.1, 4.1, 4.1], "the_whole_molecule": {"vibrations": "calculated", "entropy_of_adsorption_J_per_mol_K_at_250_C_and_1_bar": -257, "desorption": {"log10_prefactor_per_second_at_250_C": 21.3, "arrhenius_activation_energy_eV_at_250_C": {"r²SCAN+rVV10": 2.03, "rev-vdW-DF2": 1.7, "optB88-vdW": 1.73}, "log10_rate_constant_per_second": {"r²SCAN+rVV10": [-2.8, 1.8, 4.9, 7.2], "rev-vdW-DF2": [1.1, 5.0, 7.6, 9.5], "optB88-vdW": [0.7, 4.7, 7.4, 9.3], "spread": [3.9, 3.2, 2.7, 2.3]}}, "log10_share_of_sites_taken_if_it_did_not_react": {"r²SCAN+rVV10": [0.0, 0.0, -0.9, -3.1], "rev-vdW-DF2": [0.0, -0.9, -3.5, -5.4], "optB88-vdW": [0.0, -0.7, -3.2, -5.2], "spread": [0.0, 0.9, 2.6, 2.3]}}, "reactions": [{"equation": "Ru(dmbd)(CO)₃ → Ru(dmbd)(CO)₂* + CO*", "note": "By r²SCAN+rVV10 at 250 °C its product mostly falls back, so its rate rests on the assumed further step, and would be higher if that is quicker.", "vibrations": "calculated", "over_its_transition_state_from_the_bound_molecule": {"log10_prefactor_per_second_at_250_C": 14.2, "arrhenius_activation_energy_eV_at_250_C": {"r²SCAN+rVV10": 1.12, "rev-vdW-DF2": 0.99, "optB88-vdW": 0.92}, "log10_rate_constant_per_second": {"r²SCAN+rVV10": [0.9, 3.4, 5.2, 6.4], "rev-vdW-DF2": [2.5, 4.7, 6.2, 7.4], "optB88-vdW": [3.3, 5.4, 6.8, 7.8], "spread": [2.4, 2.0, 1.6, 1.4]}}, "log10_reverse_rate_constant_per_second": {"r²SCAN+rVV10": [-1.6, 1.1, 2.9, 4.2], "rev-vdW-DF2": [-0.7, 1.8, 3.5, 4.7], "optB88-vdW": [-0.9, 1.6, 3.3, 4.6], "spread": [0.9, 0.7, 0.6, 0.5]}}, {"equation": "Ru(dmbd)(CO)₃ → C₉H₉O₃Ru* + H*, by C–H scission", "note": "By r²SCAN+rVV10 at 150 °C its product mostly falls back, so its rate rests on the assumed further step, and would be higher if that is quicker.", "vibrations": "calculated and estimated", "over_its_transition_state_from_the_bound_molecule": {"log10_prefactor_per_second_at_250_C": 14.2, "log10_rate_constant_per_second": {"r²SCAN+rVV10": [-2.4, 0.8, 2.9, 4.5], "rev-vdW-DF2": [-2.1, 1.0, 3.2, 4.7], "optB88-vdW": [-2.2, 0.9, 3.0, 4.6], "spread": [0.3, 0.2, 0.3, 0.2]}}}]}, "run_times": ["placing of the adsorbate's starts, by geometry alone: 5 s on 4 vCPUs (AMD EPYC).", "relaxations with a learned potential, and not DFT, 2 runs (127 atoms): 3 to 43 s each on one shared H100.", "anneals by molecular dynamics, and relaxations with a learned potential, and not DFT, 3 runs (127 atoms): 39 to 67 s each on one shared H100.", "search for poses with the learned potential PET-MAD-S 1.6.0 and D3 (127 atoms): 1,364 s on 16 vCPUs (AMD EPYC).", "r²SCAN+rVV10 relaxation, with the learned potential PET-MAD choosing the steps, 10 runs (104 to 127 atoms): 196 to 1,881 s each on 16 vCPUs (AMD EPYC, Intel Xeon).", "r²SCAN+rVV10 single point, with a search for lower electronic states, 15 runs (104 to 127 atoms): 627 to 4,123 s each on 16 vCPUs (AMD EPYC, Intel Xeon).", "r²SCAN+rVV10 relaxation of a molecule in the DFT code, with the learned potential PET-MAD choosing the steps (23 atoms): 43 s on 16 vCPUs (AMD EPYC).", "r²SCAN+rVV10 single point of a molecule in the DFT code, with a search for lower electronic states (23 atoms): 45 s on 16 vCPUs (AMD EPYC).", "search for the step's paths with the learned potential PET-MAD and D3(BJ), 3 runs (127 atoms): 2,923 to 9,150 s each on 16 vCPUs (AMD EPYC).", "r²SCAN+rVV10 search for saddles and their ends in the DFT code, with the learned potential PET-MAD choosing the steps, 3 runs (127 atoms): 3,041 to 14,057 s each on 32 vCPUs (AMD EPYC, Intel Xeon).", "rev-vdW-DF2 single point of a molecule in the DFT code, with a search for lower electronic states (23 atoms): 19 s on 16 vCPUs (AMD EPYC).", "optB88-vdW single point of a molecule in the DFT code, with a search for lower electronic states (23 atoms): 19 s on 16 vCPUs (AMD EPYC).", "RPBE single point of a molecule in the DFT code, with a search for lower electronic states (23 atoms): 17 s on 16 vCPUs (AMD EPYC).", "rev-vdW-DF2 single point, with a search for lower electronic states, 2 runs (104 to 127 atoms): 360 to 869 s each on 16 vCPUs (AMD EPYC, Intel Xeon).", "optB88-vdW single point, with a search for lower electronic states, 2 runs (104 to 127 atoms): 416 to 598 s each on 16 vCPUs (AMD EPYC).", "RPBE single point, with a search for lower electronic states, 2 runs (104 to 127 atoms): 343 to 1,998 s each on 16 vCPUs (AMD EPYC, Intel Xeon).", "rev-vdW-DF2 single points on 3 structures in the DFT code, with a search for lower electronic states, 2 runs (127 atoms): 1,305 to 3,967 s each on 16 vCPUs (AMD EPYC, Intel Xeon).", "optB88-vdW single points on 3 structures in the DFT code, with a search for lower electronic states, 2 runs (127 atoms): 1,555 to 4,049 s each on 16 vCPUs (AMD EPYC, Intel Xeon).", "RPBE single points on 3 structures in the DFT code, with a search for lower electronic states, 2 runs (127 atoms): 4,323 to 4,399 s each on 16 vCPUs (Intel Xeon).", "r²SCAN+rVV10 search for saddles and their ends in the DFT code, with the learned potential PET-MAD choosing the steps, 2 runs (127 atoms): 14,382 to 16,780 s each on 16 vCPUs (Intel Xeon).", "r²SCAN+rVV10 force constants by finite differences in the DFT code, 9 runs (23 to 127 atoms): 676 to 10,677 s each on 16 vCPUs (AMD EPYC, Intel Xeon)."]}